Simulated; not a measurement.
{"material": "amorphous SiO₂/largely crystalline HfO₂ with an oxide layer of Li, at 3.6×10¹⁴ cations/cm²", "family": "thinner and thicker dipole layers between amorphous silica and largely crystalline hafnia", "design": {"dopant": "Li", "codopant": null, "share": 50, "cations": 4}, "added_cations_1e14_per_cm2": {"Li": 3.63}, "method": "Learned potentials made this structure. NEP89 quenched the two films, and PET-MAD relaxed them, and then, with every mass set to 25 u, melted the middle of the stack at 5000 K, held it at 3200 K for 4.5 ps, cooled it to 1400 K in 9 ps and then to 100 K, and relaxed it. r²SCAN at 500 eV (PAW, Γ point, dipole correction) then relaxed it for up to 12 steps, towards 0.12 eV/Å. Atoms tagged 0 stayed where the potentials put them, and those tagged 2 moved as one body. The undoped stacks' and crystalline oxides' values were calculated beforehand in the DFT code, with the same PAW files. A threshold shift is the vacuum step of a blank, which is the same stack with a layer of HfO₂, less this stack's. The blank's layer has as many cations as this one. What HSE06 adds to the blank is taken from a blank with eight. No cell was tested for whether bonds still join the silica to the hafnia.", "check_against_measurements": "At this dose the method failed its check. With La, Al and Y, mean shifts from the blank were 0.165 V off, where predicting no shift gives 0.166, though the three came out in the measured order. From the stack with no layer, which wasn't the check's zero, they were 0.05 V off. The measured values were interpolated or scaled from other doses, and the other elements and quantities are unchecked at this one. No measured shift was compared for Li.", "limits": "There is no silicon channel, gate metal or fixed charge, and the layer was put at the interface by hand. The potentials have no explicit long-range electrostatics. PET-MAD's energies favour large dipoles more than r²SCAN's do, so it probably exaggerates differences between layers. The slab's free faces can set its gap. The melt's height is fixed by an assumed volume for each oxide, which the added thickness mostly repeats.", "note": "This is one small glass. Its step scatters from glass to glass by 0.6 to 1.2 V, depending on the layer, so only the mean of many is a prediction. A state's shares are as the DFT code divides it among the atoms, and another division would give other shares.", "zero_of_the_shifts": "The blank only adds HfO₂ to HfO₂, which should shift nothing, yet its vacuum step lies 0.21 ± 0.05 V from that of the stack with no layer, for an unknown cause. So the zero of these shifts is unsure by about that much, and those from the blank were mostly more negative than the measured ones.", "threshold_shift_of_all_cells_V": {"mean": -0.721, "standard_error": 0.085, "cells": 127, "mean_from_the_stack_with_no_layer": -0.509}, "r2SCAN": {"vacuum_step_hafnia_less_silica_eV": -0.667, "slab_gap_eV": 4.302, "highest_filled_state_shares": {"O": 0.95, "Si": 0.0, "Hf": 0.05, "Li": 0.0}, "lowest_empty_state_shares": {"O": 0.45, "Si": 0.0, "Hf": 0.55, "Li": 0.0}, "threshold_shift_V": -1.0, "largest_force_left_eV_per_angstrom": 0.101, "dopants": {"Li": {"effective_coordination_number": 3.19, "oxygen_bond_angstrom": 1.978, "share_of_its_oxygens_on_Si": 0.36, "share_of_its_oxygens_on_Hf": 0.86}}, "Si_O_Si_bridges": 44, "oxygens_on_one_Si": 8, "O_O_bonds": 0}, "structure_from_the_learned_potentials": {"cell_angstrom": [10.5, 10.5, 27.0], "elements": "O O O Si O O Si O O Si Si Si O O Si Si O Si O Si O Si Si Si O O Si O Si O O O Si Si O O Si O O Si O O Si O O O O O O O O O O Si O Si Si O O Si O O O O O O O O Si O O O O O O O Hf Hf Hf Hf Hf Hf O Hf O Hf O O O O Hf O Hf O O O Hf O O Hf O O O O O O Hf Hf O O O O Hf Hf O O O O O O O O O O Hf O O O O O Hf Hf Hf Hf O Hf O Hf O O O O O Hf Li Li O O Li Li", "tags": "100100001000001110111101111100100010100001000010111100110001100001110101211222212111111212221122221122111111212121212111212221212211222212121221111111", "positions_angstrom": [[0.709, 1.597, 12.818], [1.394, 6.51, 7.66], [8.62, 4.161, 5.403], [0.534, 6.198, 10.996], [8.257, 10.079, 8.943], [5.277, 7.773, 5.875], [3.845, 8.242, 6.443], [9.301, 0.424, 6.841], [5.084, 8.389, 10.414], [4.896, 7.31, 9.154], [1.675, 0.043, 9.029], [8.517, 4.153, 8.531], [9.757, 8.275, 7.574], [2.667, 0.768, 7.992], [8.438, 9.828, 10.571], [7.143, 2.097, 11.106], [5.837, 2.507, 12.041], [6.628, 7.547, 6.729], [1.889, 5.393, 10.667], [1.91, 0.727, 12.14], [4.069, 2.182, 10.134], [5.888, 0.284, 14.154], [4.367, 3.67, 6.446], [5.983, 8.693, 11.774], [9.936, 9.547, 11.182], [9.987, 5.103, 11.65], [8.407, 4.714, 11.457], [0.806, 7.379, 12.028], [2.022, 5.938, 6.278], [6.277, 7.185, 8.296], [7.505, 8.655, 11.168], [3.202, 4.806, 6.311], [3.911, 0.792, 6.981], [8.727, 9.536, 7.492], [6.602, 2.472, 9.638], [3.847, 7.892, 8.047], [0.314, 8.858, 12.429], [3.892, 2.138, 6.023], [4.679, 3.568, 8.035], [0.535, 7.675, 8.381], [0.061, 2.708, 6.572], [8.379, 3.051, 11.562], [7.195, 4.681, 6.074], [7.486, 8.92, 6.661], [1.434, 8.998, 8.625], [0.747, 5.16, 5.561], [10.017, 8.676, 13.791], [3.81, 9.864, 6.2], [10.435, 6.942, 9.695], [7.8, 0.665, 11.219], [5.876, 7.614, 12.952], [3.265, 1.598, 12.501], [7.202, 4.192, 7.611], [10.064, 4.243, 6.223], [7.454, 5.074, 12.676], [3.424, 5.583, 11.194], [5.148, 2.332, 8.964], [7.341, 6.294, 6.012], [0.371, 0.977, 8.828], [4.227, 2.595, 11.676], [2.051, 0.366, 10.559], [2.702, 7.331, 5.688], [9.688, 4.899, 7.674], [8.979, 2.593, 8.648], [5.714, 4.137, 5.596], [3.829, 4.143, 11.887], [4.352, 5.956, 9.888], [8.129, 4.964, 9.885], [9.943, 1.676, 7.696], [3.467, 6.668, 12.347], [5.21, 1.019, 7.977], [5.678, 10.096, 12.63], [10.041, 0.697, 21.597], [5.772, 6.985, 15.453], [9.269, 0.269, 15.321], [1.292, 3.091, 19.581], [3.044, 4.508, 20.062], [1.291, 1.845, 21.169], [8.297, 7.09, 21.172], [10.36, 8.964, 15.741], [6.544, 4.509, 20.062], [8.421, 3.433, 17.395], [6.469, 9.608, 17.969], [8.737, 7.138, 17.81], [1.728, 2.862, 15.411], [3.159, 10.496, 16.113], [3.724, 8.556, 15.449], [8.303, 8.339, 19.589], [8.582, 7.921, 16.004], [1.293, 5.618, 19.782], [10.044, 9.754, 20.075], [1.295, 8.34, 19.589], [1.651, 2.751, 17.41], [1.273, 0.014, 15.607], [10.047, 8.386, 21.551], [3.043, 8.388, 21.545], [8.293, 1.843, 21.167], [3.041, 3.14, 21.537], [4.179, 6.476, 17.44], [5.853, 5.266, 16.507], [10.042, 3.139, 21.542], [4.792, 0.37, 19.778], [9.554, 9.438, 17.731], [6.811, 6.856, 17.728], [0.801, 7.42, 16.617], [3.02, 5.764, 15.014], [5.119, 8.242, 17.273], [4.253, 7.163, 14.116], [4.795, 5.622, 19.774], [9.635, 5.118, 17.884], [6.54, 3.139, 21.533], [5.365, 4.108, 14.93], [3.041, 9.756, 20.071], [7.871, 10.41, 16.723], [3.048, 5.945, 21.59], [6.55, 4.179, 18.025], [8.295, 0.366, 19.783], [10.179, 2.371, 16.989], [1.684, 9.724, 12.739], [3.182, 1.545, 17.435], [3.042, 0.7, 21.593], [6.85, 1.583, 14.136], [1.29, 0.368, 19.784], [4.79, 3.096, 19.578], [6.542, 9.757, 20.07], [7.384, 1.73, 17.122], [6.544, 5.946, 21.589], [9.234, 3.062, 14.192], [8.298, 3.09, 19.581], [8.295, 5.619, 19.778], [0.054, 1.785, 14.861], [7.2, 3.554, 14.099], [4.791, 1.846, 21.163], [4.796, 7.092, 21.168], [10.043, 5.944, 21.594], [10.044, 4.506, 20.066], [2.53, 4.482, 17.762], [1.294, 7.091, 21.173], [7.721, 4.55, 15.812], [6.546, 8.388, 21.542], [3.506, 9.442, 17.798], [4.794, 8.344, 19.586], [6.54, 0.699, 21.591], [2.349, 6.215, 16.776], [3.358, 3.824, 14.691], [10.13, 3.037, 12.404], [6.558, 9.727, 15.235], [4.453, 0.692, 14.801], [7.244, 7.914, 14.585], [4.968, 1.832, 18.172]]}, "structure_after_r2SCAN": {"cell_angstrom": [10.5, 10.5, 27.0], "elements": "O O O Si O O Si O O Si Si Si O O Si Si O Si O Si O Si Si Si O O Si O Si O O O Si Si O O Si O O Si O O Si O O O O O O O O O O Si O Si Si O O Si O O O O O O O O Si O O O O O O O Hf Hf Hf Hf Hf Hf O Hf O Hf O O O O Hf O Hf O O O Hf O O Hf O O O O O O Hf Hf O O O O Hf Hf O O O O O O O O O O Hf O O O O O Hf Hf Hf Hf O Hf O Hf O O O O O Hf Li Li O O Li Li", "tags": "100100001000001110111101111100100010100001000010111100110001100001110101211222212111111212221122221122111111212121212111212221212211222212121221111111", "positions_angstrom": [[0.739, 1.521, 12.775], [1.394, 6.51, 7.66], [8.62, 4.161, 5.403], [0.56, 6.149, 10.95], [8.257, 10.079, 8.943], [5.277, 7.773, 5.875], [3.845, 8.242, 6.443], [9.301, 0.424, 6.841], [5.092, 8.374, 10.398], [4.896, 7.31, 9.154], [1.675, 0.043, 9.029], [8.517, 4.153, 8.531], [9.757, 8.275, 7.574], [2.667, 0.768, 7.992], [8.46, 9.793, 10.561], [7.164, 2.056, 11.089], [5.865, 2.464, 12.036], [6.628, 7.547, 6.729], [1.904, 5.327, 10.602], [1.953, 0.676, 12.12], [4.08, 2.153, 10.132], [5.979, 0.146, 14.102], [4.367, 3.67, 6.446], [6.025, 8.609, 11.74], [9.97, 9.508, 11.142], [10.012, 5.068, 11.62], [8.431, 4.679, 11.453], [0.88, 7.338, 11.95], [2.022, 5.938, 6.278], [6.277, 7.185, 8.296], [7.542, 8.594, 11.118], [3.202, 4.806, 6.311], [3.911, 0.792, 6.981], [8.727, 9.536, 7.492], [6.607, 2.456, 9.634], [3.847, 7.892, 8.047], [0.356, 8.799, 12.375], [3.892, 2.138, 6.023], [4.679, 3.568, 8.035], [0.535, 7.675, 8.381], [0.061, 2.708, 6.572], [8.403, 3.012, 11.546], [7.195, 4.681, 6.074], [7.486, 8.92, 6.661], [1.434, 8.998, 8.625], [0.747, 5.16, 5.561], [10.061, 8.56, 13.722], [3.81, 9.864, 6.2], [10.43, 6.904, 9.667], [7.823, 0.627, 11.211], [5.946, 7.484, 12.87], [3.301, 1.556, 12.499], [7.202, 4.192, 7.611], [10.064, 4.243, 6.223], [7.484, 5.012, 12.679], [3.434, 5.536, 11.14], [5.148, 2.332, 8.964], [7.341, 6.294, 6.012], [0.371, 0.977, 8.828], [4.255, 2.559, 11.672], [2.093, 0.354, 10.538], [2.702, 7.331, 5.688], [9.688, 4.899, 7.674], [8.979, 2.593, 8.648], [5.714, 4.137, 5.596], [3.863, 4.111, 11.847], [4.366, 5.932, 9.846], [8.125, 4.944, 9.889], [9.943, 1.676, 7.696], [3.479, 6.629, 12.281], [5.21, 1.019, 7.977], [5.713, 9.995, 12.581], [10.154, 0.454, 21.481], [5.858, 6.778, 15.384], [9.357, 0.09, 15.242], [1.405, 2.847, 19.465], [3.157, 4.264, 19.946], [1.404, 1.602, 21.053], [8.41, 6.846, 21.056], [10.463, 8.776, 15.681], [6.657, 4.266, 19.946], [8.506, 3.229, 17.279], [6.584, 9.361, 17.858], [8.795, 6.896, 17.708], [1.801, 2.692, 15.354], [3.252, 10.287, 16.022], [3.832, 8.404, 15.295], [8.416, 8.096, 19.474], [8.673, 7.725, 15.926], [1.406, 5.375, 19.666], [10.157, 9.511, 19.959], [1.408, 8.096, 19.473], [1.762, 2.486, 17.342], [1.361, -0.156, 15.544], [10.16, 8.143, 21.436], [3.156, 8.145, 21.429], [8.406, 1.6, 21.051], [3.154, 2.897, 21.421], [4.212, 6.276, 17.336], [5.9, 5.045, 16.441], [10.155, 2.896, 21.426], [4.905, 0.126, 19.662], [9.671, 9.255, 17.626], [6.877, 6.608, 17.658], [0.944, 7.225, 16.464], [3.126, 5.543, 14.927], [5.209, 8.022, 17.185], [4.344, 6.976, 14.048], [4.908, 5.379, 19.658], [9.741, 4.909, 17.752], [6.654, 2.896, 21.417], [5.418, 3.889, 14.855], [3.154, 9.513, 19.955], [7.966, 10.214, 16.635], [3.161, 5.702, 21.474], [6.641, 3.946, 17.92], [8.408, 0.123, 19.667], [10.264, 2.157, 16.925], [1.727, 9.664, 12.685], [3.3, 1.308, 17.361], [3.156, 0.456, 21.477], [6.955, 1.426, 14.04], [1.404, 0.124, 19.668], [4.903, 2.852, 19.463], [6.655, 9.514, 19.954], [7.456, 1.53, 17.024], [6.658, 5.702, 21.474], [9.286, 2.914, 14.181], [8.412, 2.847, 19.465], [8.408, 5.376, 19.662], [0.106, 1.625, 14.829], [7.25, 3.404, 14.022], [4.904, 1.602, 21.047], [4.909, 6.849, 21.052], [10.156, 5.701, 21.478], [10.157, 4.262, 19.951], [2.671, 4.205, 17.671], [1.408, 6.848, 21.057], [7.766, 4.38, 15.734], [6.659, 8.145, 21.426], [3.603, 9.213, 17.685], [4.907, 8.101, 19.47], [6.653, 0.456, 21.475], [2.409, 5.93, 16.678], [3.426, 3.588, 14.633], [10.15, 2.959, 12.424], [6.663, 9.557, 15.133], [4.561, 0.566, 14.765], [7.334, 7.71, 14.504], [5.103, 1.601, 18.053]]}, "run_times": ["melt and quench of 2 cells with the learned potential PET-MAD, 64 runs (150 atoms): 2,123 to 4,184 s each on 4 vCPUs (AMD EPYC, Intel Xeon).", "r²SCAN relaxation, 127 runs (150 atoms): 63 to 584 s each on 16 vCPUs (AMD EPYC, Intel Xeon).", "HSE06 single point, 4 runs (150 atoms): 293 to 664 s each on 16 vCPUs (AMD EPYC)."]}